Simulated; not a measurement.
{"formula": "FeRu3Al4", "space_group": "I4/mmm", "property": "altermagnetism and spin splitting", "method": {"name": "r²SCAN", "program": "dft", "known_error": "Its classing of a given order agreed with a second analysis for all 137 antiferromagnets in our tests, so it is as sure as the calculated order and structure."}, "notes": ["In the calculated order, spins are opposed in half of the Fe–Fe pairs at 4.27 Å and in all at 6.03 Å. The real crystal's pattern can be another.", "The remaining notes are on the crystal's structure and ground state.", "r²SCAN puts the magnetic metals Cr, Fe and Co too low in energy beside many of their compounds, so one that has been made can seem unstable, most of all where that element is among its competing phases.", "r²SCAN can give a metal moments that are too large, or that the real one lacks, and can choose the wrong order."], "structure": {"cell": {"a": 4.266, "c": 11.595}, "sites": [["Fe", "2a", 0, 0, 0], ["Ru", "2b", 0, 0, 0.5], ["Ru", "4e", 0, 0, 0.2436], ["Al", "8g", 0, 0.5, 0.1274]], "relaxed_in": "r²SCAN", "starting_structure": "a calculated one from the Alexandria database"}, "values": {"is_altermagnet": false, "largest_spin_moment_within_a_sphere_μB": 2.52}, "ground_state": {"method": "r²SCAN", "program": "dft", "energy_above_hull_meV_per_atom": 35, "magnetic_order": "antiferromagnetic"}, "notes_on_the_results": {"notes": ["It isn't an altermagnet, since a translation takes one spin's atoms to the other's, which makes the two spins' bands the same at every k-point. None of the orders that were searched is one."]}}